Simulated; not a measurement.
{"formula": "Bi2WO6", "space_group": "Pca2_1", "property": "point defect", "of": {"defect": "Sn on Bi's site", "site": ["Bi", "4a", 0.0228, 0.0768, 0]}, "method": {"name": "HSE06 supercell at one k-point, with the atoms held where r²SCAN left them after a search in PBEsol, and corrected for its size", "program": "VASP 6.6.1, with our DFT code for the band gap and the permittivities, and pydefect 0.10.1 for the correction", "known_error": "Twenty donors' levels were 0.13 eV from measured ones on average, but the eight deeper than 0.1 eV were 0.3 off and the worst 1.2."}, "notes": ["Charges from +1 to −1 were calculated, in a supercell of 144 atoms whose images lie 11.0 Å apart. There, at one mean-value k-point, away from Γ, VASP relaxed nine defect structures with PBEsol, and then, with r²SCAN, the best at each charge that the defect held. A relaxation stops, often at its first step in the second functional, once it is predicted to gain under 4 meV more in the first or 8 meV in the second, and that gain is counted. One that runs out of steps may have up to 50 meV left. The size correction (after Kumagai and Oba) uses a static permittivity of 34 to 49 by axis. Of two sites it is on the one that is lowest at a charge of −1, by 0.01 eV in PBEsol. Its other charges were started only there, and on another site its levels may differ.", "Only the nearest neighbours are listed, so longer bonds may be left out.", "In such a compound of Bi and W, HSE06's gap may be too wide as well as too narrow, and the levels' depths err with it."], "structure": {"cell": {"a": 5.48, "b": 16.569, "c": 5.5}, "sites": [["Bi", "4a", 0.0228, 0.0768, 0], ["Bi", "4a", 0.0242, 0.5768, 0.4917], ["W", "4a", -0.0042, 0.7503, 0.0297], ["O", "4a", 0.0701, 0.1422, 0.6092], ["O", "4a", 0.0755, 0.643, 0.0977], ["O", "4a", 0.2149, 0.7694, 0.7952], ["O", "4a", 0.2283, 0.2688, 0.8498], ["O", "4a", 0.2356, 1.0003, 0.2863], ["O", "4a", 0.2352, 0.5005, 0.7766]], "relaxed_in": "r²SCAN", "starting_structure": "a measured one from the Crystallography Open Database"}, "values": {"host_band_gap_eV": 3.35, "stable_charges": [1, -1], "transition_levels": [{"charges": "+1/-1", "above_valence_band_eV": 2.38, "below_conduction_band_eV": 0.98}]}, "ground_state": {"method": "r²SCAN", "program": "our DFT code", "energy_above_hull_meV_per_atom": 0, "magnetic_order": "none"}, "notes_on_the_results": {"notes": ["VASP then ran HSE06 on three of the defect's structures and on the perfect cell, with the atoms held. Those are the states that were stable in r²SCAN or might become so, and the hybrid hasn't tested any other charge. The valence-band top is the perfect cell's highest level, moved by r²SCAN's step from its k-point to the true top, and the gap of 3.4 eV is HSE06's by our DFT code. These values leave out spin–orbit coupling, which narrows the ground state's gap by 0.03 eV.", "As the Fermi level rises through the gap, the defect's charge goes from +1 to −1. (+1/−1) lies 2.38 eV above the valence-band top and 0.98 eV below the conduction-band bottom. It takes more than one electron at once (negative U), and there the charge 0 lies 0.17 eV higher.", "Counting from the valence-band top, the study from r²SCAN's energies, in the same gap, has (+1/−1) at 2.37 eV.", "At a charge of −1, it has 6 O at 2.22 to 2.64 Å, where Bi had 6 O at 2.18 to 2.57 Å. At a charge of +1, it has 6 O at 2.04 to 2.24 Å, where Bi had 6 O at 2.18 to 2.57 Å, and lies 0.3 Å off the site.", "The remaining notes are on the crystal's structure and ground state.", "Without spin–orbit coupling, a wide gap in r²SCAN of an oxide of Bi is typically within about 10% of the measured edge of absorption."]}, "run_times": {"this_property": ["Our DFT code, r²SCAN single point (36 atoms, 18 k-points): 54 s on 4 vCPUs (Intel Xeon Platinum 8488C).", "Our DFT code, HSE06 single point with band energies (36 atoms, 18 k-points, bands at 1 k-point): 3.6 min on 16 vCPUs (AMD EPYC).", "Our DFT code, r²SCAN single point with band energies (36 atoms, 36 k-points, bands at 4 k-points): 41 s on 4 vCPUs (AMD EPYC).", "Our DFT code, r²SCAN DFPT Γ-point phonons, permittivity and Born charges with their ground state (36 atoms, 32 k-points, further k-points of its own for the field's response): 10 s on one H100 GPU.", "pydefect, finite-size charge corrections, 10 runs: 2 to 5 s each on 4 vCPUs, summing to 30 s.", "Its runs, timed or not, include those on the perfect crystal, and the semilocal search for the defect's structures."]}}